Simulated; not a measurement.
{"formula": "Ba2Pd3", "space_group": "Cmce", "property": "optical response and colour of a metal", "method": {"name": "r²SCAN", "program": "dft", "known_error": "In our tests on 21 metals, its reflectance near 633 nm missed the measured one by 4 percentage points in the median, but by 19 to 28 in copper, TiN and AuAl₂, and in an earlier test by 38 in VN."}, "notes": ["The spectrum is that of independent particles, without local fields or spin–orbit coupling. The free electrons' damping isn't calculated, but taken as 0.1 eV. The transitions between bands are smeared by 0.1 eV, and their lifetimes, which would smooth peaks and dips, are left out.", "A reflectance is a flat surface's at normal incidence, and the colour is that of its mirror reflection in daylight. They and ε are means over polarisations. The film is free-standing and has that mean ε, and the sunlight is AM1.5G. The sphere is far smaller than the wavelength, and a value for a range is a mean over photon energy.", "The lowest plasmon is taken as the first energy at which ε₁ rises through zero with an ε₂ under 2, or under 5 if that zero is sharp. The strongest peak of energy loss can lie far higher. Over 8 eV ε₁ often grazes zero, so the plasmon can be many eV wide, and another zero could have counted. Its energy hasn't been tested against measurement."], "values": {"unscreened_plasma_energy_of_free_electrons_eV": 2.16, "least_unscreened_plasma_energy_over_polarisations_eV": 1.7, "polarisation_of_plasmon_and_onset": "along c", "lowest_plasmon_eV": 8.15, "interband_onset_eV": null, "reflectance_percent": {"450 nm": 46, "550 nm": 45, "633 nm": 43, "650 nm": 44}, "permittivity_at_633_nm": {"ε1": 6.3, "ε2": 13}, "interband_ε2": {"0.5 eV": 24, "0.75 eV": 19, "1 eV": 17, "1.25 eV": 16, "1.5 eV": 16, "2 eV": 13, "3 eV": 14, "5 eV": 5.7}, "colour_CIELAB": {"L*": 72, "a*": -1, "b*": -2, "C*": 2}, "sunlight_absorbed_by_an_opaque_piece_percent": 55, "daylight_through_a_10_nm_film_percent": 31, "width_of_hyperbolic_range_eV": 0.0, "absorption_of_a_small_sphere_in_water_um2_per_um3": {"400 to 700 nm": 14, "700 to 1350 nm": 5.1}, "mean_interband_ε2_from_800_to_2500_nm": 17}, "structure": {"cell": {"a": 5.621, "b": 10.599, "c": 8.548}, "sites": [["Ba", "8f", 0, 0.1521, 0.4076], ["Pd", "4a", 0, 0, 0], ["Pd", "8e", 0.25, 0.4062, 0.25]], "relaxed_in": "r²SCAN", "starting_structure": "a calculated one from the Open Quantum Materials Database"}, "ground_state": {"method": "r²SCAN", "program": "dft", "energy_above_hull_meV_per_atom": 0, "magnetic_order": "none"}, "notes_on_the_results": {"notes": ["The free electrons' plasma energy is 2.16 eV (2.3 along a, 1.7 along b and 2.4 along c). The plasmon is given for light polarised along c, where the crystal conducts best. That polarisation's ε₁ first rises through zero at 0.68 eV, but with an ε₂ of 22 that is too damped to count as a plasmon. The lowest zero that is sharp, or has little loss, is the plasmon at 8.15 eV. By axis, the lowest plasmons are: 7.87 eV (a zero at 0.34 eV is too damped) along a, none under 8 eV (a zero at 0.50 eV is too damped) along b and none under 8 eV (a zero at 0.68 eV is too damped) along c.", "For light polarised along c, the ε₂ of the transitions between bands is already over 1 at 0.3 eV, the lowest energy that is looked at, so no onset is given. A clear window, in which it stays under 1 just above the plasmon, is looked for only where the plasmon lies under 5 eV.", "At 633 nm, depending on the polarisation, it reflects 47% along a, 37% along b and 46% along c, a contrast of 9 points by the unrounded values.", "The absorption of a small sphere of it in water has no strong, clear peak between 0.5 and 5 eV, but rises to 92 μm² per μm³ by 5 eV. The sphere's plasmon needs ε₁ near −3.5 and a small ε₂.", "From 2.81 eV to 3.68 eV, ε₁ is negative for one polarisation and positive for another, and that is the widest of several such stretches. But to count as hyperbolic it has to be larger in size than ε₂ in both, and no such range is 0.05 eV wide. Within that stretch it comes nearest at 3.44 eV, where ε is −1.6 + 10i along a, 2.3 + 15i along b and −0.86 + 9.8i along c."]}, "run_times": {"this_property": ["r²SCAN single point with independent-particle optics (10 atoms, 240 k-points, 120-point k-mesh for the optics, 197 bands, k·p interpolation between the k-points): 1.9 min on 4 vCPUs (AMD EPYC)."]}}